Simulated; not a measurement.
{"formula": "Ba2InRhO6", "space_group": "Fm-3m", "property": "band gap", "method": {"name": "HSE06, without phonons or spin–orbit coupling", "program": "dft", "known_error": "In our one test on a magnet of a 4d or 5d metal HSE06's gap was about 2 eV wider than the measured one, and in 44 magnetic insulators of 3d metals it missed by 0.7 eV on average."}, "notes": ["The least direct gap is taken within one spin.", "HSE06's band edges were sought on its k-mesh, at points where the ground state's bands lie at or near their edges, and where its own levels pointed to a narrower gap. So a place that symmetry doesn't fix is usually taken from those bands, and is only rough.", "HSE06 with spin–orbit coupling isn't set up here for magnets.", "Spin–orbit coupling, which is left out, may change this gap.", "Coordinates of k are in the reciprocal axes of the conventional cell.", "The remaining notes are on the crystal's structure and ground state.", "Without a U, r²SCAN can turn an insulating oxide or halide with moments into a metal.", "r²SCAN can give a metal moments that are too large, or that the real one lacks, and can choose the wrong order."], "caution": "Some of these results are doubtful; see the notes after them.", "structure": {"cell": {"a": 8.207}, "sites": [["Ba", "8c", 0.25, 0.25, 0.25], ["In", "4a", 0, 0, 0], ["Rh", "4b", 0.5, 0.5, 0.5], ["O", "24e", 0.2605, 0, 0]], "relaxed_in": "r²SCAN", "starting_structure": "a calculated one from the Alexandria database"}, "values": {"band_gap_eV": 1.3, "gap_type": "indirect", "valence_top_at": "near k = (0.8, 0.4, 0)", "conduction_bottom_at": "L", "least_direct_gap_eV": 1.36, "least_direct_gap_at": "near k = (0.6, 0.2, 0.2)", "band_gap_with_spin_orbit_eV": null}, "ground_state": {"method": "r²SCAN", "program": "dft", "energy_above_hull_meV_per_atom": 8, "band_gap_eV": 0.0, "magnetic_order": "ferromagnetic"}, "notes_on_the_results": {"notes": ["Both edges belong to the minority spin.", "HSE06's state is the lower of two that were found with the d or f orbitals filled differently, by 31 meV per atom.", "HSE06 can hold up moments and open a false gap in a compound of a 4d or 5d metal that is really a metal, as many ruthenates and molybdates are.", "The structure was relaxed as a metal's, since r²SCAN leaves it no gap.", "The remaining notes are on the crystal's structure and ground state.", "The Rh ions lie on a symmetry axis and, by a rough count from the net moment, may have their d level partly filled. Uniform strains that split it led to no clearly lower state, but no run started from a Jahn–Teller distortion that alternates from ion to ion. So r²SCAN could have missed a gap that needs such a distortion, or an order of the orbitals or charges.", "The ground state leaves out spin–orbit coupling, which is strong on Rh, and can change or remove the moments, and with them the order and any gap."]}, "run_times": {"this_property": ["HSE06 single point with band energies (10 atoms, 5×5×5 k-mesh, bands at 5 k-points, spin-polarised): 2.1 min on 16 vCPUs (AMD EPYC).", "PBEsol+U single point, 3 runs (10 atoms, 16 k-points, spin-polarised): 5 to 7 s each on 4 vCPUs (AMD EPYC), summing to 19 s.", "PBEsol+U search for the lowest filling of the orbitals (10 atoms, 16 k-points, spin-polarised, light settings): 62 s on 4 vCPUs (Intel Xeon).", "PBEsol+U single point (10 atoms, 16 k-points, spin-polarised): 6 s on 4 vCPUs (Intel Xeon).", "HSE06 single point with band energies (10 atoms, 5×5×5 k-mesh, bands at 5 k-points, spin-polarised): 46 s on 16 vCPUs (AMD EPYC).", "Together these used 52 vCPU-minutes."]}}